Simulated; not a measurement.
{"formula": "RhAuAl2", "space_group": "Cm", "property": "orbital make-up of the electronic states", "method": {"name": "r²SCAN, with Löwdin's projections of the states", "program": "our DFT code", "known_error": "In our tests on 61 crystals, our DFT code and VASP agreed within 0.05 eV on a centre and 1 point on a share nine times in ten, but another choice of orbitals often changes a share by 10 to 60% of itself, and typically moves a centre by 0.1 eV, or by 0.3 for an early metal's d and 0.7 for a metal's p."}, "notes": ["Our DFT code projects the states on free atoms' orbitals, made orthogonal by Löwdin's method, and our own script averages over energy, so counts and shares are approximate.", "A shell's centre is the mean energy of the middle 80% of its filled states, over all its element's atoms, and its marks are the means around their 10% and 90% points. Its count includes its share of the bonds, so a formally empty shell has one too.", "Energies are from the Fermi level, and states are counted down to −12 eV, or −17 for Al 3p. A shell may have gaps between its marks, so its centre is a mean and needn't be a level. Weight in a distant band can pull a mark far out, and the centre too.", "Densities of states are of both spins, and are converged to about 5%, except beside narrow peaks and in dips. Those at the Fermi level are averaged over about 0.1 eV, so beside a steep edge they take in its tail.", "The rest of the states lies in shells that aren't named, such as most elements' outer s, or in no orbital, as between the atoms. Most metals' empty p shells aren't projected on, so their neighbours' counts and shares take in part of that weight.", "These states are calculated without spin–orbit coupling, which would split Au 5d."], "structure": {"cell": {"a": 9.095, "b": 3.163, "c": 4.287, "beta": 106.82}, "sites": [["Rh", "2a", 0, 0, 0], ["Au", "2a", 0.2349, 0, 0.6211], ["Al", "2a", 0.4912, 0, 0.4751], ["Al", "2a", 0.7311, 0, 0.1155]], "relaxed_in": "r²SCAN", "starting_structure": "a calculated one from the Alexandria database"}, "values": {"filled_shells": {"Rh 4d": {"electrons_per_atom": 8.5, "centre_eV": -2.83, "lower_mark_eV": -5.2, "upper_mark_eV": -1.3}, "Au 5d": {"electrons_per_atom": 9.5, "centre_eV": -6.11, "lower_mark_eV": -7.5, "upper_mark_eV": -3.7}, "Al 3p": {"electrons_per_atom": 2.2, "centre_eV": -4.53, "lower_mark_eV": -8.6, "upper_mark_eV": -1.0}}, "states_at_the_fermi_level_per_eV_per_atom": 0.3, "mean_states_per_eV_per_atom_in_ranges_from_the_fermi_level": {"−1.5 to 0 eV": 0.36, "−0.3 to 0 eV": 0.31, "0 to 0.3 eV": 0.29, "0 to 1.5 eV": 0.24}, "shares_at_the_fermi_level_percent": {"Rh 4d": 48, "Al 3p": 31, "Au 5d": 5, "the rest": 17}, "states_at_the_fermi_level_per_eV_per_atom_of_its_element": {"Rh 4d": 0.58, "Au 5d": 0.054, "Al 3p": 0.18}}, "ground_state": {"method": "r²SCAN", "program": "our DFT code", "energy_above_hull_meV_per_atom": 91, "magnetic_order": "none"}, "notes_on_the_results": {"notes": ["Within 1.5 eV of the Fermi level the density of states, per eV and atom and averaged over about 0.1 eV, is highest (0.63) at the lower end of that range. Within 1.5 eV of the Fermi level it is lowest (0.20) at +0.85 eV."]}, "run_times": {"this_property": ["Our DFT code, r²SCAN single point with density of states (4 atoms, 1,296 k-points, 7,744-point k-mesh for the density of states): 37 s on 16 vCPUs (Intel Xeon)."]}}